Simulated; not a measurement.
{"series": "Ions by the loss of NH3 from MMe3(NH3), in the gas", "what_changes": "the central atom, M", "about": "These values are gathered from the members' own records, and the series may have further members that aren't given here. A pair of members is compared in the methods that have both. The methods disagree on it if two put it in opposite orders, each by more than any stated margin, and it's otherwise too close to tell if one is within that margin. Signs are counted likewise. A percentage is null where the mean size is within the margin. Agreement between methods doesn't show that they're right.", "quantities": [{"quantity": "the threshold at 0 K of dissociative ionisation, in eV", "methods_and_checks": ["A threshold is the least energy that an electron has to bring for the parts at rest, with no barrier or resonance calculated, and a negative one means that the step gives out energy. Single points in PySCF, in a triple-zeta basis with diffuse functions (quadruple zeta for CCSD(T)), on ωB97X-D3(BJ) structures, with a shared spin–orbit shift and, unless the value is vertical, zero-point energy. A member may never have been made. Each ion has the lowest form that any start reached. Other isomers weren't searched for, and may lie lower. The check that follows covers only the members that are marked as within it. On 16 measured thresholds of dissociative ionisation (of halomethanes, three hydrides and three carbonyls), ωB97M-V is off by a mean of 0.25 eV (2.1%), which passes the limit of 3% that was set beforehand, as do its trends."], "members": [{"member": "e⁻ + BMe3(NH3) → BMe3⁺ + NH3 + 2 e⁻", "ωB97M-V": 10.3, "PBE0-D3(BJ)": 10.18, "r²SCAN-D4": 9.99, "B2GP-PLYP-D3(BJ)": 10.3, "CCSD(T)": 10.52}, {"member": "e⁻ + AlMe3(NH3) → AlMe3⁺ + NH3 + 2 e⁻", "ωB97M-V": 9.86, "PBE0-D3(BJ)": 9.74, "r²SCAN-D4": 9.66, "B2GP-PLYP-D3(BJ)": 9.82, "CCSD(T)": 9.97}, {"member": "e⁻ + GaMe3(NH3) → GaMe3⁺ + NH3 + 2 e⁻", "ωB97M-V": 9.23, "PBE0-D3(BJ)": 9.11, "r²SCAN-D4": 9.04, "B2GP-PLYP-D3(BJ)": 9.2, "CCSD(T)": 9.36}, {"member": "e⁻ + InMe3(NH3) → InMe3⁺ + NH3 + 2 e⁻", "ωB97M-V": 8.69, "PBE0-D3(BJ)": 8.51, "r²SCAN-D4": 8.42, "B2GP-PLYP-D3(BJ)": 8.58, "CCSD(T)": 8.73}], "agreement": {"margin": 0.05, "all methods": {"on_each_member's_sign": {"agree": 4, "disagree": 0}, "on_each_pair's_order": {"agree": 6, "disagree": 0}}, "PBE0-D3(BJ) against ωB97M-V": {"on_each_member's_sign": {"agree": 4, "disagree": 0}, "on_each_pair's_order": {"agree": 6, "disagree": 0}, "mean_difference": -0.135, "mean_absolute_difference_as_percent_of_the_mean_size": 1.4, "mean_absolute_difference_in_changes_between_members_as_percent_of_their_mean_size": 3.3}, "r²SCAN-D4 against ωB97M-V": {"on_each_member's_sign": {"agree": 4, "disagree": 0}, "on_each_pair's_order": {"agree": 6, "disagree": 0}, "mean_difference": -0.243, "mean_absolute_difference_as_percent_of_the_mean_size": 2.5, "mean_absolute_difference_in_changes_between_members_as_percent_of_their_mean_size": 7.9}, "B2GP-PLYP-D3(BJ) against ωB97M-V": {"on_each_member's_sign": {"agree": 4, "disagree": 0}, "on_each_pair's_order": {"agree": 6, "disagree": 0}, "mean_difference": -0.045, "mean_absolute_difference_as_percent_of_the_mean_size": 0.5, "mean_absolute_difference_in_changes_between_members_as_percent_of_their_mean_size": 6.2}, "CCSD(T) against ωB97M-V": {"on_each_member's_sign": {"agree": 4, "disagree": 0}, "on_each_pair's_order": {"agree": 6, "disagree": 0}, "mean_difference": 0.125, "mean_absolute_difference_as_percent_of_the_mean_size": 1.3, "mean_absolute_difference_in_changes_between_members_as_percent_of_their_mean_size": 10.3}}}, {"quantity": "the threshold at 0 K of dissociative attachment, with the electron on what remains, in eV", "methods_and_checks": ["A threshold is the least energy that an electron has to bring for the parts at rest, with no barrier or resonance calculated, and a negative one means that the step gives out energy. Single points in PySCF, in a triple-zeta basis with diffuse functions (quadruple zeta for CCSD(T)), on ωB97X-D3(BJ) structures, with a shared spin–orbit shift and, unless the value is vertical, zero-point energy. A member may never have been made. Each ion has the lowest form that any start reached. Other isomers weren't searched for, and may lie lower. Thresholds of attachment aren't checked against measurements."], "members": [{"member": "e⁻ + AlMe3(NH3) → AlMe3⁻ + NH3", "ωB97M-V": 1.16, "PBE0-D3(BJ)": 0.99, "r²SCAN-D4": 0.95, "B2GP-PLYP-D3(BJ)": 1.09, "CCSD(T)": 1.02}, {"member": "e⁻ + GaMe3(NH3) → GaMe3⁻ + NH3", "ωB97M-V": 0.85, "PBE0-D3(BJ)": 0.79, "r²SCAN-D4": 0.74, "B2GP-PLYP-D3(BJ)": 0.87, "CCSD(T)": 0.81}, {"member": "e⁻ + InMe3(NH3) → InMe3⁻ + NH3", "ωB97M-V": 0.42, "PBE0-D3(BJ)": 0.37, "r²SCAN-D4": 0.3, "B2GP-PLYP-D3(BJ)": 0.43, "CCSD(T)": 0.37}], "agreement": {"margin": 0.05, "all methods": {"on_each_member's_sign": {"agree": 3, "disagree": 0}, "on_each_pair's_order": {"agree": 3, "disagree": 0}}, "PBE0-D3(BJ) against ωB97M-V": {"on_each_member's_sign": {"agree": 3, "disagree": 0}, "on_each_pair's_order": {"agree": 3, "disagree": 0}, "mean_difference": -0.0933, "mean_absolute_difference_as_percent_of_the_mean_size": 11.5, "mean_absolute_difference_in_changes_between_members_as_percent_of_their_mean_size": 16.2}, "r²SCAN-D4 against ωB97M-V": {"on_each_member's_sign": {"agree": 3, "disagree": 0}, "on_each_pair's_order": {"agree": 3, "disagree": 0}, "mean_difference": -0.147, "mean_absolute_difference_as_percent_of_the_mean_size": 18.1, "mean_absolute_difference_in_changes_between_members_as_percent_of_their_mean_size": 13.5}, "B2GP-PLYP-D3(BJ) against ωB97M-V": {"on_each_member's_sign": {"agree": 3, "disagree": 0}, "on_each_pair's_order": {"agree": 3, "disagree": 0}, "mean_difference": -0.0133, "mean_absolute_difference_as_percent_of_the_mean_size": 4.1, "mean_absolute_difference_in_changes_between_members_as_percent_of_their_mean_size": 12.2}, "CCSD(T) against ωB97M-V": {"on_each_member's_sign": {"agree": 3, "disagree": 0}, "on_each_pair's_order": {"agree": 3, "disagree": 0}, "mean_difference": -0.0767, "mean_absolute_difference_as_percent_of_the_mean_size": 9.5, "mean_absolute_difference_in_changes_between_members_as_percent_of_their_mean_size": 13.5}}}]}